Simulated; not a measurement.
{"material": "amorphous NbTaO₅ on InP", "family": "amorphous insulators on silicon, germanium and other cubic channels", "design": {"channel": "InP", "host": "Ta", "guest": "Nb", "share": 0.5, "nitrogen": 0}, "what": "one periodic stack of amorphous NbTaO₅ and InP(001), with two interfaces", "formula": "In48Nb19Ta19O107P40", "method": "A stack is periodic, with two abrupt interfaces on InP(001), and has no native oxide, interlayer, hydrogen or fixed charge. Both of the channel's faces end in In. The insulator has just enough extra anions to take the electrons of the faces' cut bonds. The insulator was melted and quenched between the faces by the learned potential PET-MAD, with every mass set to 25 u, under restraints that keep the channel whole, its back bonds free of anions, the anions apart and the film unpolarised. Then r²SCAN relaxed it for up to about eight steps at one k-point, with the channel's inner planes held, and lined up the two sides by the potentials at their atoms. The insulator's edges are medians over 6 cells of the glass alone, which PET-MAD quenched and r²SCAN relaxed. They are from PBE0 with 1/ε∞ of exact exchange, in one snapshot of PET-MAD's zero-point and 300 K vibrations. The channel's edges are HSE06's at r²SCAN's lattice, with the valence edge raised as spin–orbit coupling raises r²SCAN's. The code is our DFT code, but for the channel's lattice and spin–orbit shift and the glass's ε∞, which are VASP's.", "check_against_measurements": {"summary": "This method failed its check, against internal photoemission from one group on 12 channels and photoemission from seven groups on silicon. Between channels, a change in the insulator's conduction edge over the channel's valence edge was 0.68 eV off (root mean square), where 0.5 was allowed and predicting no change gives 0.70. A change of insulator was 0.69 eV off for electrons, against 0.64, and 0.87 for holes, against 0.92. Without silica, both were about twice as far off as predicting no change. Against internal photoemission, the conduction edges of insulators other than silica lay 0.5 eV too low on silicon, on average, and 0.5 eV too high on germanium. Barriers for holes were 0.7 eV too high on average, and Al₂O₃'s and HfO₂'s on silicon 0.9 to 2.3 eV too high. Nine of the alloy channels weren't compared, SiGe among them. The channel's gap, which the barrier for electrons subtracts, is unchecked, as are the density, the permittivity and the bonds.", "properties": {}}, "caveats": ["The potential feels no long-range field, and it sets where the ions near the interface end up, and so the interface's dipole. Melting eight pairs again in r²SCAN moved their mean barriers by up to 0.7 eV, and the standard errors leave that out.", "A stack has a gap if r²SCAN gives it over 0.3 eV at its one k-point. The others are averaged in, and the mean is unsound if they are the majority.", "By our own rule, a cell is partly crystallised if its cations' strongest Bragg peak is over half a perfect crystal's. Glassy ones have 0.15 to 0.4 of it, and some lie between.", "The hybrid's gaps of these glasses can miss those of real films by about 2 eV either way. Silica's is 9.9 eV against a measured 8.9 (Afanas'ev and Stesmans, 2000)."], "this_stack": {"electron_barrier_ev": 1.17, "hole_barrier_ev": 2.591, "r2scan_gap_at_one_k_point_ev": 1.524}, "mean_of_all_stacks": {"electron_barrier_ev": 1.304, "hole_barrier_ev": 2.455, "percent_with_a_gap": 100.0}, "partly_crystallised": false, "strongest_bragg_peak_of_the_cations": 0.236, "mean_atom_of_the_channel_faces": {"bonds_to_insulator_anions": 2.688, "bonds_to_insulator_cations": 0.062, "bonds_along_the_face": 0.0, "share_with_under_four_bonds": 0.0}, "largest_force_left_ev_angstrom": 0.514, "quench_ps": 13.8, "structure_from_learned_potential": {"lattice_angstrom": [[11.81, 0.0, 0.0], [0.0, 11.81, 0.0], [0.0, 0.0, 34.943]], "sites_fractional": [["In", 0.9983, 0.9687, 0.4299], ["In", 0.2511, 0.2393, 0.4367], ["In", 0.0129, 0.4638, 0.431], ["In", 0.2794, 0.7728, 0.4068], ["In", 0.5262, 0.9981, 0.42], ["In", 0.7668, 0.2358, 0.4254], ["In", 0.4764, 0.5, 0.4225], ["In", 0.7859, 0.7462, 0.4276], ["P", 0.1361, 0.3602, 0.3818], ["P", 0.3789, 0.1262, 0.3872], ["P", 0.1224, 0.8831, 0.3771], ["P", 0.3814, 0.6216, 0.3718], ["P", 0.6281, 0.3759, 0.3887], ["P", 0.8814, 0.1133, 0.3795], ["P", 0.646, 0.8662, 0.3787], ["P", 0.8906, 0.6078, 0.385], ["In", 0.9994, 0.248, 0.3394], ["In", 0.2552, 0.0113, 0.3386], ["In", 0.9977, 0.745, 0.3387], ["In", 0.2422, 0.4925, 0.3373], ["In", 0.5019, 0.2527, 0.3415], ["In", 0.7527, 0.0026, 0.337], ["In", 0.5114, 0.758, 0.3363], ["In", 0.7504, 0.5002, 0.3411], ["P", 0.125, 0.125, 0.2957], ["P", 0.375, 0.375, 0.2957], ["P", 0.125, 0.625, 0.2957], ["P", 0.375, 0.875, 0.2957], ["P", 0.625, 0.125, 0.2957], ["P", 0.875, 0.375, 0.2957], ["P", 0.625, 0.625, 0.2957], ["P", 0.875, 0.875, 0.2957], ["In", 0.0, 0.0, 0.2535], ["In", 0.25, 0.25, 0.2535], ["In", 0.0, 0.5, 0.2535], ["In", 0.25, 0.75, 0.2535], ["In", 0.5, 0.0, 0.2535], ["In", 0.75, 0.25, 0.2535], ["In", 0.5, 0.5, 0.2535], ["In", 0.75, 0.75, 0.2535], ["P", 0.125, 0.375, 0.2112], ["P", 0.375, 0.125, 0.2112], ["P", 0.125, 0.875, 0.2112], ["P", 0.375, 0.625, 0.2112], ["P", 0.625, 0.375, 0.2112], ["P", 0.875, 0.125, 0.2112], ["P", 0.625, 0.875, 0.2112], ["P", 0.875, 0.625, 0.2112], ["In", 0.0, 0.25, 0.169], ["In", 0.25, 0.0, 0.169], ["In", 0.0, 0.75, 0.169], ["In", 0.25, 0.5, 0.169], ["In", 0.5, 0.25, 0.169], ["In", 0.75, 0.0, 0.169], ["In", 0.5, 0.75, 0.169], ["In", 0.75, 0.5, 0.169], ["P", 0.125, 0.125, 0.1267], ["P", 0.375, 0.375, 0.1267], ["P", 0.125, 0.625, 0.1267], ["P", 0.375, 0.875, 0.1267], ["P", 0.625, 0.125, 0.1267], ["P", 0.875, 0.375, 0.1267], ["P", 0.625, 0.625, 0.1267], ["P", 0.875, 0.875, 0.1267], ["In", 0.0001, 0.0036, 0.087], ["In", 0.2535, 0.2482, 0.0844], ["In", 0.9922, 0.5024, 0.0829], ["In", 0.2492, 0.753, 0.0857], ["In", 0.4968, 0.0003, 0.0852], ["In", 0.7482, 0.2582, 0.0843], ["In", 0.4955, 0.5073, 0.0834], ["In", 0.7511, 0.7442, 0.0842], ["P", 0.1322, 0.3841, 0.043], ["P", 0.3683, 0.1152, 0.0422], ["P", 0.1228, 0.8799, 0.0463], ["P", 0.3859, 0.6507, 0.0434], ["P", 0.6217, 0.3846, 0.04], ["P", 0.898, 0.1488, 0.0478], ["P", 0.6264, 0.8747, 0.0439], ["P", 0.8552, 0.6143, 0.0362], ["In", 0.0412, 0.2518, 0.9963], ["In", 0.2429, 0.9795, 0.9956], ["In", 0.9988, 0.7483, 0.0089], ["In", 0.2503, 0.5262, 0.0064], ["In", 0.5174, 0.2261, 0.007], ["In", 0.7697, 0.0078, 0.0191], ["In", 0.4986, 0.7836, 0.9932], ["In", 0.7007, 0.5166, 0.9856], ["O", 0.9919, 0.7603, 0.9467], ["O", 0.4052, 0.6251, 0.5802], ["O", 0.2129, 0.0334, 0.5718], ["O", 0.5538, 0.3039, 0.6925], ["O", 0.6152, 0.1182, 0.8265], ["O", 0.705, 0.598, 0.6809], ["Nb", 0.2275, 0.9475, 0.6153], ["Nb", 0.2718, 0.5084, 0.4862], ["Ta", 0.8018, 0.6729, 0.8065], ["O", 0.2341, 0.7945, 0.818], ["O", 0.8718, 0.7758, 0.6828], ["O", 0.6403, 0.677, 0.4544], ["O", 0.1901, 0.7372, 0.4542], ["Ta", 0.3335, 0.7497, 0.5475], ["O", 0.3056, 0.0683, 0.9252], ["O", 0.1372, 0.3172, 0.9436], ["O", 0.3352, 0.4083, 0.4461], ["Nb", 0.438, 0.9654, 0.921], ["O", 0.056, 0.1194, 0.895], ["Nb", 0.4316, 0.3192, 0.9095], ["O", 0.5537, 0.6208, 0.9711], ["O", 0.7208, 0.2177, 0.8936], ["Nb", 0.4825, 0.8839, 0.6748], ["O", 0.2676, 0.1028, 0.4818], ["O", 0.1717, 0.5316, 0.8491], ["Ta", 0.8817, 0.8776, 0.9344], ["O", 0.2686, 0.8037, 0.5935], ["O", 0.2756, 0.2737, 0.8936], ["O", 0.6444, 0.844, 0.6559], ["O", 0.1447, 0.6578, 0.9889], ["O", 0.5536, 0.5079, 0.7415], ["O", 0.7428, 0.6903, 0.8568], ["O", 0.8372, 0.0524, 0.8505], ["O", 0.4588, 0.8806, 0.8021], ["O", 0.9121, 0.2063, 0.9588], ["O", 0.4469, 0.7293, 0.6557], ["Nb", 0.9522, 0.8257, 0.7252], ["O", 0.5154, 0.6238, 0.8051], ["Nb", 0.0761, 0.7166, 0.4888], ["O", 0.6721, 0.1355, 0.9872], ["O", 0.8385, 0.9067, 0.4502], ["O", 0.6296, 0.4544, 0.8533], ["Ta", 0.5167, 0.7598, 0.4722], ["O", 0.0676, 0.6385, 0.6188], ["Ta", 0.757, 0.2707, 0.7575], ["O", 0.9577, 0.669, 0.8305], ["O", 0.3843, 0.9457, 0.6354], ["O", 0.0405, 0.7451, 0.5427], ["O", 0.4823, 0.7665, 0.525], ["O", 0.8581, 0.1309, 0.4737], ["Nb", 0.3126, 0.9621, 0.8272], ["O", 0.6827, 0.7685, 0.7879], ["O", 0.8535, 0.4078, 0.8732], ["O", 0.3698, 0.4676, 0.9684], ["O", 0.0723, 0.1316, 0.4388], ["O", 0.4064, 0.9318, 0.977], ["Ta", 0.7401, 0.0095, 0.4799], ["O", 0.3717, 0.1094, 0.8266], ["O", 0.5007, 0.2498, 0.8701], ["Nb", 0.5223, 0.7694, 0.7741], ["Nb", 0.4888, 0.2241, 0.8127], ["O", 0.1444, 0.1181, 0.9752], ["Nb", 0.69, 0.0609, 0.8682], ["O", 0.1739, 0.9967, 0.8483], ["O", 0.7405, 0.0004, 0.5295], ["O", 0.8126, 0.2741, 0.8083], ["Nb", 0.9474, 0.3347, 0.8328], ["O", 0.1918, 0.8676, 0.9511], ["O", 0.6424, 0.1152, 0.4495], ["Ta", 0.1807, 0.4307, 0.8946], ["Ta", 0.234, 0.7833, 0.762], ["O", 0.3269, 0.6812, 0.9372], ["Ta", 0.0072, 0.7534, 0.596], ["Nb", 0.5245, 0.1637, 0.7127], ["O", 0.1287, 0.1075, 0.7399], ["O", 0.3424, 0.8947, 0.7071], ["O", 0.382, 0.9078, 0.8745], ["O", 0.9636, 0.9073, 0.8877], ["Nb", 0.7668, 0.1835, 0.9455], ["O", 0.1137, 0.8283, 0.7239], ["O", 0.5456, 0.0345, 0.6828], ["Ta", 0.0073, 0.2149, 0.4777], ["O", 0.2419, 0.6514, 0.521], ["Nb", 0.5707, 0.4783, 0.8045], ["Ta", 0.6431, 0.7593, 0.8936], ["Ta", 0.7171, 0.42, 0.8993], ["O", 0.543, 0.8234, 0.7244], ["O", 0.4199, 0.839, 0.4372], ["Ta", 0.1626, 0.7223, 0.9357], ["O", 0.3022, 0.4312, 0.5257], ["O", 0.3479, 0.4698, 0.8951], ["O", 0.2582, 0.9527, 0.7706], ["O", 0.0755, 0.8837, 0.6179], ["O", 0.1317, 0.5454, 0.9251], ["O", 0.0832, 0.9179, 0.4843], ["O", 0.7494, 0.3878, 0.7204], ["O", 0.0597, 0.1304, 0.5202], ["O", 0.5465, 0.4327, 0.9209], ["O", 0.7313, 0.3457, 0.9517], ["O", 0.0719, 0.3411, 0.8693], ["O", 0.4659, 0.1648, 0.7634], ["O", 0.8894, 0.9126, 0.9874], ["O", 0.9025, 0.2005, 0.7452], ["O", 0.9038, 0.3366, 0.4542], ["Nb", 0.6191, 0.4657, 0.6982], ["O", 0.4537, 0.2357, 0.9526], ["O", 0.5266, 0.652, 0.8915], ["O", 0.1269, 0.3233, 0.4736], ["O", 0.8943, 0.7387, 0.7634], ["O", 0.5413, 0.8367, 0.9332], ["O", 0.102, 0.5465, 0.4777], ["O", 0.8483, 0.7477, 0.6082], ["O", 0.6409, 0.6577, 0.6103], ["O", 0.7601, 0.7796, 0.9312], ["O", 0.0098, 0.1691, 0.816], ["O", 0.4195, 0.6086, 0.4693], ["O", 0.0028, 0.9589, 0.8018], ["Ta", 0.1159, 0.6687, 0.8324], ["O", 0.7909, 0.0223, 0.9264], ["O", 0.9162, 0.9754, 0.7335], ["Nb", 0.4952, 0.6177, 0.6231], ["O", 0.1362, 0.7382, 0.8819], ["O", 0.3542, 0.1395, 0.7037], ["Ta", 0.1786, 0.1692, 0.9232], ["O", 0.7424, 0.5498, 0.9268], ["O", 0.137, 0.6627, 0.7765], ["O", 0.7384, 0.5379, 0.793], ["O", 0.6501, 0.8987, 0.867], ["O", 0.9859, 0.4356, 0.8002], ["O", 0.6169, 0.3184, 0.7843], ["Ta", 0.2521, 0.0278, 0.713], ["Nb", 0.996, 0.0902, 0.7662], ["O", 0.2826, 0.884, 0.522], ["O", 0.6743, 0.1504, 0.7366], ["O", 0.4392, 0.3794, 0.812], ["O", 0.5562, 0.0573, 0.9091], ["Nb", 0.006, 0.021, 0.8521], ["O", 0.3688, 0.7108, 0.755], ["O", 0.1853, 0.0192, 0.6649], ["Ta", 0.1826, 0.0152, 0.5132], ["Ta", 0.4408, 0.5695, 0.9326], ["Ta", 0.7446, 0.728, 0.6492], ["O", 0.6053, 0.9007, 0.4713], ["O", 0.9418, 0.7128, 0.4654], ["O", 0.5142, 0.4883, 0.6537]]}, "structure_after_r2scan": {"lattice_angstrom": [[11.81, 0.0, 0.0], [0.0, 11.81, 0.0], [0.0, 0.0, 34.943]], "sites_fractional": [["In", 0.9942, 0.9762, 0.4251], ["In", 0.2494, 0.2258, 0.4345], ["In", 0.993, 0.4665, 0.4247], ["In", 0.2797, 0.7691, 0.4105], ["In", 0.5262, 0.9952, 0.4218], ["In", 0.7627, 0.2357, 0.4248], ["In", 0.4633, 0.4918, 0.4235], ["In", 0.7846, 0.7496, 0.4273], ["P", 0.1357, 0.3602, 0.3828], ["P", 0.3816, 0.1216, 0.3864], ["P", 0.1264, 0.8804, 0.3772], ["P", 0.3764, 0.618, 0.3727], ["P", 0.6233, 0.3765, 0.3891], ["P", 0.878, 0.1151, 0.3783], ["P", 0.6432, 0.8642, 0.3788], ["P", 0.8832, 0.6113, 0.3824], ["In", 0.0009, 0.2483, 0.3393], ["In", 0.255, 0.0086, 0.3382], ["In", 0.9996, 0.7459, 0.3384], ["In", 0.2405, 0.4914, 0.3372], ["In", 0.5016, 0.2519, 0.3414], ["In", 0.7497, 0.9995, 0.3369], ["In", 0.5079, 0.7544, 0.3372], ["In", 0.7455, 0.4977, 0.3402], ["P", 0.125, 0.125, 0.2957], ["P", 0.375, 0.375, 0.2957], ["P", 0.125, 0.625, 0.2957], ["P", 0.375, 0.875, 0.2957], ["P", 0.625, 0.125, 0.2957], ["P", 0.875, 0.375, 0.2957], ["P", 0.625, 0.625, 0.2957], ["P", 0.875, 0.875, 0.2957], ["In", 0.0, 0.0, 0.2535], ["In", 0.25, 0.25, 0.2535], ["In", 0.0, 0.5, 0.2535], ["In", 0.25, 0.75, 0.2535], ["In", 0.5, 0.0, 0.2535], ["In", 0.75, 0.25, 0.2535], ["In", 0.5, 0.5, 0.2535], ["In", 0.75, 0.75, 0.2535], ["P", 0.125, 0.375, 0.2112], ["P", 0.375, 0.125, 0.2112], ["P", 0.125, 0.875, 0.2112], ["P", 0.375, 0.625, 0.2112], ["P", 0.625, 0.375, 0.2112], ["P", 0.875, 0.125, 0.2112], ["P", 0.625, 0.875, 0.2112], ["P", 0.875, 0.625, 0.2112], ["In", 0.0, 0.25, 0.169], ["In", 0.25, 0.0, 0.169], ["In", 0.0, 0.75, 0.169], ["In", 0.25, 0.5, 0.169], ["In", 0.5, 0.25, 0.169], ["In", 0.75, 0.0, 0.169], ["In", 0.5, 0.75, 0.169], ["In", 0.75, 0.5, 0.169], ["P", 0.125, 0.125, 0.1267], ["P", 0.375, 0.375, 0.1267], ["P", 0.125, 0.625, 0.1267], ["P", 0.375, 0.875, 0.1267], ["P", 0.625, 0.125, 0.1267], ["P", 0.875, 0.375, 0.1267], ["P", 0.625, 0.625, 0.1267], ["P", 0.875, 0.875, 0.1267], ["In", 0.9998, 0.0035, 0.0868], ["In", 0.2515, 0.2492, 0.084], ["In", 0.9915, 0.5022, 0.0822], ["In", 0.2489, 0.7527, 0.085], ["In", 0.4947, 0.0011, 0.0846], ["In", 0.7457, 0.2601, 0.0842], ["In", 0.4949, 0.5079, 0.0827], ["In", 0.7502, 0.7438, 0.0833], ["P", 0.1288, 0.3822, 0.041], ["P", 0.3616, 0.1126, 0.0408], ["P", 0.1182, 0.8766, 0.0446], ["P", 0.3829, 0.649, 0.0409], ["P", 0.6187, 0.3838, 0.038], ["P", 0.8952, 0.1488, 0.0474], ["P", 0.6218, 0.8724, 0.0423], ["P", 0.8505, 0.6104, 0.0343], ["In", 0.0317, 0.2471, 0.9952], ["In", 0.2369, 0.9748, 0.9938], ["In", 0.9948, 0.7437, 0.0069], ["In", 0.2468, 0.5239, 0.0038], ["In", 0.5099, 0.2253, 0.0061], ["In", 0.7652, 0.0084, 0.0192], ["In", 0.4957, 0.7799, 0.9905], ["In", 0.6963, 0.5113, 0.9818], ["O", 0.9857, 0.7618, 0.9445], ["O", 0.3919, 0.5998, 0.5746], ["O", 0.2037, 0.0072, 0.5692], ["O", 0.5473, 0.284, 0.6876], ["O", 0.6051, 0.1109, 0.825], ["O", 0.6976, 0.5779, 0.6747], ["Nb", 0.2179, 0.922, 0.6124], ["Nb", 0.2326, 0.4549, 0.4909], ["Ta", 0.7916, 0.6632, 0.8029], ["O", 0.2251, 0.7863, 0.8138], ["O", 0.8579, 0.7617, 0.6777], ["O", 0.6547, 0.6894, 0.4607], ["O", 0.1636, 0.7218, 0.4503], ["Ta", 0.3185, 0.7243, 0.5416], ["O", 0.2973, 0.0673, 0.9228], ["O", 0.121, 0.3109, 0.9416], ["O", 0.3335, 0.3958, 0.4513], ["Nb", 0.4248, 0.9598, 0.9187], ["O", 0.048, 0.1158, 0.8909], ["Nb", 0.4217, 0.3121, 0.9076], ["O", 0.5472, 0.6155, 0.9668], ["O", 0.7051, 0.2144, 0.8921], ["Nb", 0.4734, 0.8627, 0.6712], ["O", 0.268, 0.0886, 0.4791], ["O", 0.1644, 0.5256, 0.8452], ["Ta", 0.8711, 0.8755, 0.9327], ["O", 0.261, 0.7807, 0.5882], ["O", 0.264, 0.2715, 0.8932], ["O", 0.631, 0.8245, 0.6506], ["O", 0.14, 0.655, 0.9851], ["O", 0.5463, 0.4909, 0.7364], ["O", 0.7332, 0.6857, 0.8532], ["O", 0.8285, 0.0537, 0.848], ["O", 0.4462, 0.8676, 0.7982], ["O", 0.9027, 0.1943, 0.9575], ["O", 0.4355, 0.7093, 0.651], ["Nb", 0.9413, 0.8106, 0.72], ["O", 0.5059, 0.6088, 0.8002], ["Nb", 0.0607, 0.6884, 0.487], ["O", 0.6657, 0.1328, 0.9866], ["O", 0.8375, 0.9114, 0.4478], ["O", 0.6192, 0.4406, 0.8488], ["Ta", 0.5175, 0.7549, 0.4733], ["O", 0.0517, 0.6066, 0.6129], ["Ta", 0.7479, 0.2574, 0.7531], ["O", 0.9481, 0.6613, 0.8266], ["O", 0.3747, 0.9229, 0.6324], ["O", 0.0357, 0.7304, 0.5406], ["O", 0.4682, 0.7618, 0.5254], ["O", 0.8602, 0.1323, 0.4737], ["Nb", 0.3004, 0.9486, 0.8244], ["O", 0.6713, 0.7574, 0.7839], ["O", 0.8417, 0.3973, 0.868], ["O", 0.362, 0.4611, 0.9642], ["O", 0.0716, 0.1423, 0.4362], ["O", 0.4003, 0.9278, 0.9744], ["Ta", 0.7389, 0.0056, 0.4799], ["O", 0.3601, 0.0972, 0.8215], ["O", 0.4821, 0.2426, 0.8665], ["Nb", 0.5112, 0.7553, 0.771], ["Nb", 0.4779, 0.2087, 0.8093], ["O", 0.1336, 0.1111, 0.9734], ["Nb", 0.6816, 0.0543, 0.8673], ["O", 0.1617, 0.9876, 0.8439], ["O", 0.752, 0.9953, 0.5292], ["O", 0.8082, 0.2635, 0.8031], ["Nb", 0.941, 0.3258, 0.8287], ["O", 0.1902, 0.8649, 0.9468], ["O", 0.6449, 0.1182, 0.4491], ["Ta", 0.1727, 0.4275, 0.891], ["Ta", 0.2264, 0.7729, 0.757], ["O", 0.3189, 0.6752, 0.933], ["Ta", 0.9971, 0.729, 0.5932], ["Nb", 0.518, 0.1449, 0.7086], ["O", 0.1187, 0.0954, 0.7343], ["O", 0.3288, 0.8745, 0.704], ["O", 0.3689, 0.9005, 0.8716], ["O", 0.9517, 0.9065, 0.8856], ["Nb", 0.7569, 0.179, 0.9445], ["O", 0.1028, 0.8126, 0.7188], ["O", 0.5374, 0.0132, 0.6798], ["Ta", 0.0028, 0.2126, 0.477], ["O", 0.2326, 0.615, 0.5145], ["Nb", 0.5617, 0.4633, 0.8], ["Ta", 0.637, 0.7511, 0.8917], ["Ta", 0.7074, 0.4085, 0.8953], ["O", 0.532, 0.8034, 0.7204], ["O", 0.4215, 0.8402, 0.4381], ["Ta", 0.1551, 0.7201, 0.9324], ["O", 0.2769, 0.3942, 0.5322], ["O", 0.3403, 0.4645, 0.891], ["O", 0.2455, 0.9413, 0.7663], ["O", 0.0699, 0.8526, 0.6179], ["O", 0.1229, 0.541, 0.9215], ["O", 0.0747, 0.9273, 0.4784], ["O", 0.7425, 0.3718, 0.7151], ["O", 0.063, 0.1264, 0.5179], ["O", 0.5377, 0.4259, 0.9167], ["O", 0.7261, 0.3415, 0.949], ["O", 0.0642, 0.337, 0.8654], ["O", 0.4622, 0.1486, 0.7596], ["O", 0.8803, 0.9172, 0.9843], ["O", 0.8929, 0.1844, 0.7407], ["O", 0.9028, 0.3346, 0.4516], ["Nb", 0.6104, 0.4466, 0.6931], ["O", 0.4522, 0.2305, 0.9506], ["O", 0.5194, 0.6457, 0.8874], ["O", 0.1315, 0.3217, 0.4766], ["O", 0.8825, 0.7263, 0.7586], ["O", 0.5313, 0.8309, 0.9294], ["O", 0.0683, 0.5255, 0.4777], ["O", 0.8366, 0.7236, 0.6029], ["O", 0.6244, 0.6407, 0.6053], ["O", 0.7521, 0.7729, 0.9301], ["O", 0.0042, 0.1607, 0.8112], ["O", 0.438, 0.6174, 0.4646], ["O", 0.9867, 0.9505, 0.7992], ["Ta", 0.1064, 0.6625, 0.8289], ["O", 0.7755, 0.0188, 0.9223], ["O", 0.9105, 0.9598, 0.7294], ["Nb", 0.4805, 0.5966, 0.618], ["O", 0.1262, 0.7328, 0.8785], ["O", 0.3476, 0.1218, 0.7002], ["Ta", 0.1655, 0.1646, 0.922], ["O", 0.7327, 0.541, 0.922], ["O", 0.1269, 0.6555, 0.7731], ["O", 0.7305, 0.5277, 0.7893], ["O", 0.6474, 0.8925, 0.8651], ["O", 0.9792, 0.426, 0.7959], ["O", 0.6101, 0.3052, 0.7803], ["Ta", 0.2431, 0.0123, 0.7091], ["Nb", 0.9882, 0.078, 0.7619], ["O", 0.2581, 0.8556, 0.5168], ["O", 0.6675, 0.1344, 0.733], ["O", 0.4304, 0.3651, 0.8064], ["O", 0.5427, 0.0497, 0.9053], ["Nb", 0.994, 0.0165, 0.849], ["O", 0.3588, 0.6946, 0.7519], ["O", 0.178, 0.0025, 0.6607], ["Ta", 0.1766, 0.0034, 0.5096], ["Ta", 0.4337, 0.5649, 0.9289], ["Ta", 0.7323, 0.7084, 0.6439], ["O", 0.6021, 0.9104, 0.4724], ["O", 0.9239, 0.7046, 0.4663], ["O", 0.5062, 0.4691, 0.6492]]}, "definitions": "The barrier for holes is the channel's valence edge less the insulator's, and that for electrons is the insulator's conduction edge less the channel's. By our own rule, the glass's valence edge passes over one filled level for every 20 anions, which in oxides usually puts it 0.2 to 0.7 eV under the highest, and with nitrogen can put it further. Its conduction edge passes over up to as many empty levels that are spread over fewer than ten atoms.", "run_times": ["r²SCAN and HSE06 on the channel's crystal in our DFT code (8 atoms): 28 s on 16 vCPUs (AMD EPYC).", "melt, quench and vibrations of the glass with PET-MAD, 6 runs (98 atoms): 1,525 to 1,622 s each on 4 vCPUs (AMD EPYC).", "r²SCAN relaxation of the glass in our DFT code, 6 runs (98 atoms): 204 to 607 s each on 16 vCPUs (AMD EPYC, Intel Xeon).", "levels of the glass in our DFT code, once with HSE06 and twice with dielectric-dependent PBE0, 6 runs (98 atoms): 235 to 574 s each on 16 vCPUs (AMD EPYC, Intel Xeon).", "melt and quench of the insulator on the channel with PET-MAD, 10 runs (233 atoms): 702 to 1,533 s each on 16 vCPUs (AMD EPYC, Intel Xeon).", "r²SCAN relaxation of the stack in our DFT code, 10 runs (233 atoms): 238 to 518 s each on 16 vCPUs (AMD EPYC, Intel Xeon)."]}